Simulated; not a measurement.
{"reaction": "[Fe(CN)₃(H₂O)₃] + CN⁻ ⇌ [Fe(CN)₄(H₂O)₂]⁻ + H₂O", "what": "Binding of CN⁻, to give Fe(III) with 4 × cyanide, at a net charge of −1", "ligand": {"name": "cyanide", "as_a_neutral_molecule": "HCN", "SMILES_without_its_movable_protons,_and_with_its_donors_numbered": "[C-:1]#[N:2]"}, "about": "An equilibrium in water at 25 °C and infinite dilution, of the sort that decides what wet etches, cleans and polishes dissolve and keep in solution. A complex here has one central atom, and is given in its lowest form found, with whatever number of bound waters that has. Ions and ligands are crossed to fill series, so many of these species would really precipitate, polymerise or react further, or form too slowly to be seen, and none of that is considered.", "series": ["Binding of CN⁻, to give M(III) with 4 × cyanide, at a net charge of −1", "Binding of L, with a charge of −1, to give Fe(III) with 4 × L, at a net charge of −1", "Binding of CN⁻, to give Fe(III) with n × cyanide, at a net charge of +3 − n"], "method": {"solvent": "There are two models of the water, both inside a continuum. The fuller one gives each solute 12 explicit outer waters, beyond any that are bound to its centre. The other has no outer waters. The continuum has no hydrogen bonds, and hydrates small or highly charged ions too weakly, so without outer waters a reaction that neutralises charge is often too favourable by many powers of ten.", "structures": "The learned potential OrbMol-v2, with a cheap continuum and corrections from DFT, searched the number of bound waters, the donors, the protons' places, the shape and the conformation. The lowest forms were then relaxed in B3LYP-D4 by PySCF, in C-PCM water with SMD's radii, with def2-SVP on H to F, def2-TZVP on heavier atoms (less the main groups' f functions), and diffuse functions on N, chalcogens and halogens. They were ranked by their free energy in ωB97M-V, the main method, less 8 kJ/mol for each bound water, which is our estimate of its gain from outer waters. The lowest was given outer waters, as were any close second and any likely form with one or two more bound waters, which may last only among outer ones. The lowest of those was then taken, by that method and the potential's vibrations, or by DFT's own where those were in doubt. It's used in every method. The model with no outer waters uses the form from which that cluster was begun, which needn't be its own lowest. Except under its clusters, a species is described below as it is with no outer waters.", "outer_waters": "The learned potential searched about 250 arrangements of the outer waters on that form, and B3LYP-D4 relaxed the whole of the likeliest cluster in which the solute keeps its protons and ligands. Its vibrations are from one-sided differences of DFT's forces, less the potential's estimate of their anharmonic error. A solute X has the chemical potential of X(H₂O)₁₂, less that of (H₂O)₁₂ at a twelfth of the liquid's concentration. One minimum so stands for the liquid's many arrangements. Bound waters may come off as it relaxes, which leaves more than 12 outer ones, and those further ones are subtracted at water's own chemical potential. The solute's conformation isn't searched again among the waters, so it may keep an inner hydrogen bond that they would really open. A free ligand, or an ion with only water's ligands, usually has the mean of two or three independent searches. Any CCSD(T) value with outer waters is ωB97M-V's, plus what CCSD(T) changes in the reaction without them, in which each proton is for this counted as H₃O⁺ less H₂O. There is none if a species has another form among the waters.", "free_energies": "All methods share the terms for nuclear motion: a rigid rotor with B3LYP-D4's unscaled harmonic vibrations, from differences of its forces, with Grimme's free-rotor entropy for modes under about 100 cm⁻¹. Small imaginary wavenumbers, which waters' nearly free turns often give, count as real. The terms include the spin's multiplicity and the symmetry number, which for a complex and its clusters is that of its donors on the nearest ideal polyhedron, halved if it's chiral and its ligand isn't. A linear complex has the whole molecule's, if that is larger. Other forms, conformers and orbital degeneracy aren't counted. Solutes are at 1 mol/L, and water is the pure liquid.", "stand_ins": "So it searched again, with a closed-shell element standing in for the centre, for the forms of [Fe(CN)₃(H₂O)₃], and for the forms and outer waters of [Fe(CN)₄(H₂O)₂]⁻. DFT relaxed both results with the real element, and the second was taken if it was clearly lower or a new form.", "energies": "Final energies are single points by PySCF, in the def2-TZVPD basis with density fitting, in SMD's continuum of water at 25 °C, with SMD18's radii for Br and I and at least 2 Å for each metal. Elements past Kr have def2's scalar-relativistic core potentials, and there is no other relativity, no spin–orbit coupling and no counterpoise correction. The second continuum is C-PCM, with 1.2 times the van der Waals radii (1.32 Å for H, and at least 2.4 Å for metals) and no surface tensions. The values in a vacuum are on the same structures. There most ions with two or more negative charges don't bind their last electrons, which only the basis holds in. Open shells are unrestricted. Several fillings of the centre's open shell were tried where its levels lie close.", "water": "With outer waters, a water molecule's chemical potential is the step from (H₂O)₁₂ to (H₂O)₁₃, by the means of about 16 searches of each. Without them, it's that of one molecule in the continuum, at 55.34 mol/L.", "properties": "Charges, spins and Wiberg's bond orders are of ωB97M-V's orbitals in SMD, in intrinsic atomic orbitals that are built on the free atoms' Hartree–Fock orbitals. The frontier levels are that calculation's too, where the lowest empty one is often a diffuse state, and the dipole is about the centre of mass.", "tests": "Of 464 species that were searched again with twice the starts, 13 came out over 14 kJ/mol lower with outer waters, which is 2.5 powers of ten in a constant, and 13 as much higher. The largest fall was 25 kJ/mol. Of 925 searches of outer waters on ions that had several, 1 ended over 25 kJ/mol above their middle one, or the lower of two. Such a stray is left out, but wouldn't be noticed in a complex with a ligand, which nearly always has only one. In 189 reactions with no outer waters, ωB97M-V/def2-QZVPPD was 2.9 kJ/mol from the main method on average (4.2% of their free energies' mean size). In 189 reactions with no outer waters, ωB97M-V by Psi4 was 0.9 kJ/mol from the main method on average (1.3% of their free energies' mean size).", "runs": "The runs below include those on rival forms, whose warnings needn't apply to the forms that are used."}, "results": [{"model": "with 12 outer waters", "equation": "[Fe(CN)₃(H₂O)₃] + CN⁻ ⇌ [Fe(CN)₄(H₂O)₂]⁻ + H₂O", "known_error": "Against 553 binding constants that were measured, or follow from measured constants, ωB97M-V's values with 12 outer waters were 2.5 powers of ten off on average (50% of their mean size), with a mean error of +1.8. The other methods' average misses were: PBE0-D3(BJ) 3.3, r²SCAN-D4 2.9, CCSD(T) 2.5 (on 131). Between like-charged cases that differ only in the ion or the ligand, the 2741 changes were off by 67% of their measured mean size, and 92% of the 1754 of a power of ten or more had the right sign. Within one oxidation state, the 2708 changes were off by 67% of their measured mean size, and 92% of the 1736 of a power of ten or more had the right sign. The check of ωB97M-V, whose marks were 2 powers of ten, 50% and 85%, was missed. For the 270 with a ligand that we class, like this one, as binding by one donor, the mean error was +0.3, with a standard deviation of 1.9. For the 16 with this case's charges, the mean error was −0.1, with a standard deviation of 2.0. For the 19 with this ion, the mean error was +2.4, with a standard deviation of 4.2. For the 3 with this ligand, the mean error was +0.3.", "scatter": "Independent searches of one solute's outer waters scatter by about 6 kJ/mol, which here is a standard deviation of about 1.5 in the value.", "log₁₀ K of binding": {"ωB97M-V": 7.7, "PBE0-D3(BJ)": 9.4, "r²SCAN-D4": 9.8}, "agreement": "The 3 methods agree in sign, and span 2.1, or 27% of ωB97M-V's value. They share the structures and the model of the water, whose errors aren't in that spread."}, {"model": "with no outer waters", "equation": "[Fe(CN)₃(H₂O)₃] + CN⁻ ⇌ [Fe(CN)₄(H₂O)₂]⁻ + H₂O", "known_error": "Against 553 binding constants that were measured, or follow from measured constants, ωB97M-V's values with no outer waters were 9.3 powers of ten off on average (185% of their mean size), with a mean error of +9.3. The other methods' average misses were: PBE0-D3(BJ) 10.0, r²SCAN-D4 10.1, LC-ωPBE-D3(BJ) 10.4, CCSD(T) 9.1 (on 188). Between like-charged cases that differ only in the ion or the ligand, the 2741 changes were off by 121% of their measured mean size, and 93% of the 1754 of a power of ten or more had the right sign. Within one oxidation state, the 2708 changes were off by 120% of their measured mean size, and 93% of the 1736 of a power of ten or more had the right sign. The check of ωB97M-V, whose marks were 2 powers of ten, 50% and 85%, was missed. For the 270 with a ligand that we class, like this one, as binding by one donor, the mean error was +6.9, with a standard deviation of 5.1. For the 16 with this case's charges, the mean error was +8.7, with a standard deviation of 4.2. For the 19 with this ion, the mean error was +18.2, with a standard deviation of 9.7. For the 3 with this ligand, the mean error was +0.2.", "log₁₀ K of binding": {"ωB97M-V": 13.9, "PBE0-D3(BJ)": 16.1, "r²SCAN-D4": 15.8, "LC-ωPBE-D3(BJ)": 16.6}, "agreement": "The 4 methods agree in sign, and span 2.7, or 19% of ωB97M-V's value. They share the structures and the model of the water, whose errors aren't in that spread.", "in_another_continuum": {"ωB97M-V in C-PCM": 13.6}}], "free_energy's_parts_kJ_per_mol": {"ωB97M-V energy in a vacuum": -229.7, "ωB97M-V SMD solvation": 142.3, "B3LYP-D4 nuclear motion, with spin and symmetry": 8.0, "total with no outer waters": -79.3, "ωB97M-V change to the model with outer waters": 35.2, "total with 12 outer waters": -44.1}, "species": [{"species": "[Fe(CN)₃(H₂O)₃]", "spin": "doublet", "spins_tried": ["sextet", "doublet"], "ωB97M-V_⟨S²⟩": 0.771, "coordination_number": 6, "shape": "octahedral", "opposite_each_other": ["C of CN and H₂O", "C of CN and H₂O", "C of CN and H₂O"], "bonds_to_the_centre": [{"donor": "C of CN", "B3LYP-D4_lengths_Å": [1.912, 1.916, 1.918], "ωB97M-V_bond_orders": [0.64, 0.63, 0.63]}, {"donor": "H₂O", "B3LYP-D4_lengths_Å": [2.011, 2.016, 2.019], "ωB97M-V_bond_orders": [0.23, 0.23, 0.22]}], "ωB97M-V_charges_e": {"Fe": 1.17, "CN, on average": -0.57, "H₂O, on average": 0.18}, "ωB97M-V_spin_on_the_centre": 1.09, "most_positive_proton": {"on": "O", "ωB97M-V_charge_e": 0.448, "B3LYP-D4_bond_length_Å": 0.972}, "ωB97M-V_levels_eV": {"highest filled": -10.731, "lowest empty": -1.002}, "ωB97M-V_dipole_D": 19.5, "ωB97M-V_SMD_solvation_energy_kJ_per_mol": -202.7, "B3LYP-D4_zero_point_energy_kJ_per_mol": 266.8, "symmetry_number": 3, "searched": {"relaxations by the learned potential": 1760, "constitutions ranked by DFT": 177, "forms that DFT began to relax": 36}, "other_forms": [{"form": "[Fe(CN)₃(H₂O)₃]", "spin": "doublet", "shape": "octahedral", "donors": {"C of CN": 3, "H₂O": 3}, "free_energy_above_it_with_no_outer_waters_kJ_per_mol": {"ωB97M-V": 2.1, "PBE0-D3(BJ)": 2.5, "r²SCAN-D4": 3.2, "LC-ωPBE-D3(BJ)": 2.1}}, {"form": "[Fe(CN)₃(H₂O)₃]", "spin": "sextet", "shape": "octahedral", "donors": {"C of CN": 3, "H₂O": 3}, "free_energy_above_it_with_no_outer_waters_kJ_per_mol": {"ωB97M-V": 31.7, "PBE0-D3(BJ)": 13.4, "r²SCAN-D4": 63.1, "LC-ωPBE-D3(BJ)": 63.4}}], "its_clusters_with_outer_waters": [{"hydrogen_bonds_given_to_the_outer_waters": 6, "hydrogen_bonds_taken_from_them": 3, "ωB97M-V_charge_on_them_e": 0.37, "B3LYP-D4_bonds_to_the_centre_Å": {"C of CN": [1.918, 1.928, 1.931], "H₂O": [1.971, 1.973, 1.995]}, "ωB97M-V_chemical_potential_less_that_with_no_outer_waters_kJ_per_mol": -48.1}]}, {"species": "CN⁻", "spin": "singlet", "ωB97M-V_most_negative_donor's_charge_e": -0.61, "ωB97M-V_levels_eV": {"highest filled": -9.935, "lowest empty": 2.224}, "ωB97M-V_dipole_D": 0.54, "ωB97M-V_SMD_solvation_energy_kJ_per_mol": -266.2, "B3LYP-D4_zero_point_energy_kJ_per_mol": 12.9, "symmetry_number": 1, "searched": {"relaxations by the learned potential": 88, "constitutions ranked by DFT": 1, "forms that DFT began to relax": 4}, "its_clusters_with_outer_waters": [{"hydrogen_bonds_given_to_the_outer_waters": 0, "hydrogen_bonds_taken_from_them": 3, "ωB97M-V_charge_on_them_e": -0.23, "ωB97M-V_chemical_potential_less_that_with_no_outer_waters_kJ_per_mol": -8.0}, {"hydrogen_bonds_given_to_the_outer_waters": 0, "hydrogen_bonds_taken_from_them": 3, "ωB97M-V_charge_on_them_e": -0.22, "ωB97M-V_chemical_potential_less_that_with_no_outer_waters_kJ_per_mol": -2.8}, {"hydrogen_bonds_given_to_the_outer_waters": 0, "hydrogen_bonds_taken_from_them": 5, "ωB97M-V_charge_on_them_e": -0.25, "ωB97M-V_chemical_potential_less_that_with_no_outer_waters_kJ_per_mol": -12.7}]}, {"species": "[Fe(CN)₄(H₂O)₂]⁻", "spin": "doublet", "spins_tried": ["sextet", "doublet"], "ωB97M-V_⟨S²⟩": 0.769, "coordination_number": 6, "shape": "octahedral", "opposite_each_other": ["C of CN and C of CN", "C of CN and H₂O", "C of CN and H₂O"], "bonds_to_the_centre": [{"donor": "C of CN", "B3LYP-D4_lengths_Å": [1.914, 1.916, 1.966, 1.968], "ωB97M-V_bond_orders": [0.63, 0.63, 0.47, 0.47]}, {"donor": "H₂O", "B3LYP-D4_lengths_Å": [2.024, 2.029], "ωB97M-V_bond_orders": [0.22, 0.22]}], "ωB97M-V_charges_e": {"Fe": 1.09, "CN, on average": -0.61, "H₂O, on average": 0.18}, "ωB97M-V_spin_on_the_centre": 1.09, "most_positive_proton": {"on": "O", "ωB97M-V_charge_e": 0.444, "B3LYP-D4_bond_length_Å": 0.972}, "ωB97M-V_levels_eV": {"highest filled": -10.379, "lowest empty": -0.796}, "ωB97M-V_dipole_D": 16.36, "ωB97M-V_SMD_solvation_energy_kJ_per_mol": -295.7, "B3LYP-D4_zero_point_energy_kJ_per_mol": 220.8, "symmetry_number": 2, "searched": {"relaxations by the learned potential": 3432, "constitutions ranked by DFT": 247, "forms that DFT began to relax": 58}, "other_forms": [{"form": "[Fe(CN)₄(H₂O)₂]⁻", "spin": "sextet", "shape": "octahedral", "donors": {"C of CN": 4, "H₂O": 2}, "free_energy_above_it_with_no_outer_waters_kJ_per_mol": {"ωB97M-V": 60.4, "PBE0-D3(BJ)": 46.5, "r²SCAN-D4": 99.1, "LC-ωPBE-D3(BJ)": 98.7}}], "B3LYP-D4_harmonic_wavenumbers_cm⁻¹": "82 86 96 102 112 126 143 157 180 183 192 340 348 354 358 380 380 390 399 402 422 457 462 490 514 531 539 710 728 1592 1596 2238 2240 2241 2247 3732 3738 3810 3811", "B3LYP-D4_atoms_Å": "Fe 0.000 0.000 0.000; C 0.529 -1.519 1.130; N 0.829 -2.424 1.805; C 1.513 -0.418 -1.095; N 2.424 -0.676 -1.779; C 1.140 1.208 0.955; N 1.819 1.940 1.559; C -0.542 1.527 -1.116; N -0.875 2.428 -1.782; O -1.593 0.381 1.197; O -1.193 -1.209 -1.102; H -1.760 1.318 1.390; H -1.583 -0.071 2.058; H -2.135 -0.972 -1.060; H -1.143 -2.157 -0.894", "its_clusters_with_outer_waters": [{"hydrogen_bonds_given_to_the_outer_waters": 4, "hydrogen_bonds_taken_from_them": 6, "ωB97M-V_charge_on_them_e": 0.06, "B3LYP-D4_bonds_to_the_centre_Å": {"C of CN": [1.926, 1.93, 1.952, 1.965], "H₂O": [1.985, 1.995]}, "ωB97M-V_chemical_potential_less_that_with_no_outer_waters_kJ_per_mol": -29.7}], "the_first_cluster's_B3LYP-D4_atoms_Å": "Fe 0.000 0.000 0.000; C 0.898 -1.511 0.849; N 1.466 -2.401 1.349; C 0.766 -0.602 -1.667; N 1.221 -0.967 -2.676; C 1.618 0.980 0.367; N 2.605 1.547 0.627; C -0.804 1.542 -0.916; N -1.275 2.465 -1.455; O -0.784 0.571 1.732; O -1.655 -1.040 -0.398; H -1.459 1.300 1.708; H -0.173 0.743 2.524; H -2.482 -0.599 -0.055; H -1.682 -1.960 -0.012; O -2.771 4.396 -0.071; H -3.636 4.558 -0.478; H -2.283 3.835 -0.719; O -2.801 2.349 1.731; H -2.832 3.145 1.140; H -3.091 2.647 2.607; O -2.433 -1.463 2.824; H -1.777 -0.789 2.539; H -2.447 -1.427 3.792; O 0.212 -4.951 1.388; H 0.193 -5.331 2.280; H 0.790 -4.160 1.462; O 2.345 -1.818 -5.131; H 1.944 -1.548 -4.272; H 2.123 -2.756 -5.221; O 0.618 0.917 3.885; H 1.593 0.952 3.728; H 0.483 0.040 4.318; O -3.869 -0.040 0.770; H -3.695 -0.592 1.558; H -3.606 0.862 1.065; O 3.346 0.746 3.400; H 3.315 -0.237 3.471; H 3.299 0.942 2.445; O 0.432 -1.661 4.900; H -0.171 -2.117 4.293; H 1.336 -1.880 4.567; O 2.924 -1.983 3.746; H 3.618 -2.640 3.991; H 2.559 -2.272 2.882; O -2.037 -3.372 0.860; H -1.275 -3.966 1.047; H -2.186 -2.872 1.692; O 4.900 -3.751 4.524; H 4.562 -4.642 4.710; H 5.572 -3.887 3.838"}], "run_times": ["a search by a learned potential (OrbMol-v2, with a cheap continuum), with single points by B3LYP-D4 in C-PCM water in PySCF, 6 runs (15 to 19 atoms): 137 to 285 s each on 16 vCPUs (AMD EPYC).", "relaxation of the likeliest forms by B3LYP-D4 in C-PCM water, in PySCF, 17 runs (12 to 16 atoms): 59 to 1,439 s each on 8 vCPUs (AMD EPYC, Intel Xeon).", "a search by a learned potential (OrbMol-v2, with a cheap continuum), with single points and forces by B3LYP-D4 in C-PCM water in PySCF, 8 runs (15 to 19 atoms): 300 to 693 s each on 16 vCPUs (AMD EPYC, Intel Xeon).", "a search by a learned potential (OrbMol-v2, with a cheap continuum and a closed-shell stand-in for the centre), with single points and forces by B3LYP-D4 in C-PCM water in PySCF, 5 runs (15 to 16 atoms): 199 to 1,489 s each on 16 vCPUs (AMD EPYC, Intel Xeon).", "a search by a learned potential (OrbMol-v2, with a cheap continuum), with single points by B3LYP-D4 in C-PCM water in PySCF, 2 runs (2 to 3 atoms): 18 to 24 s each on 8 vCPUs (AMD EPYC).", "relaxation of the likeliest forms by B3LYP-D4 in C-PCM water, in PySCF, 2 runs (2 to 3 atoms): 17 to 29 s each on 4 vCPUs (AMD EPYC).", "vibrations by B3LYP-D4 in C-PCM water, in PySCF, 2 runs (2 to 3 atoms): 5 to 7 s each on 4 vCPUs (AMD EPYC).", "def2-TZVPD single points in PySCF, in four functionals in SMD water, and in ωB97M-V also in C-PCM and a vacuum, 34 runs (2 to 16 atoms): 11 to 988 s each on 4 vCPUs (AMD EPYC, Intel Xeon).", "vibrations by B3LYP-D4 in C-PCM water, in PySCF, 5 runs (15 to 16 atoms): 290 to 514 s each on 16 vCPUs (AMD EPYC, Intel Xeon).", "a search of outer waters by a learned potential (OrbMol-v2, with a cheap continuum), 6 runs (38 to 52 atoms): 283 to 966 s each on 32 vCPUs (AMD EPYC, Intel Xeon).", "relaxation with outer waters by B3LYP-D4 in C-PCM water, in PySCF, 7 runs (38 to 52 atoms): 224 to 4,035 s each on 16 vCPUs (AMD EPYC, Intel Xeon).", "def2-TZVPD single points in PySCF, in three functionals in SMD water, 3 runs (51 to 52 atoms): 1,072 to 1,414 s each on 32 vCPUs (AMD EPYC).", "vibrations with outer waters by B3LYP-D4 in C-PCM water, in PySCF, 9 runs (38 to 52 atoms): 590 to 2,630 s each on 32 vCPUs (AMD EPYC).", "def2-TZVPD single points in PySCF, in three functionals in SMD water, 3 runs (38 atoms): 683 to 754 s each on 8 vCPUs (AMD EPYC).", "a search by a learned potential (OrbMol-v2, with a cheap continuum and a closed-shell stand-in for the centre), with single points by B3LYP-D4 in C-PCM water in PySCF, 2 runs (15 atoms): 112 to 320 s each on 16 vCPUs (AMD EPYC).", "a search of outer waters by a learned potential (OrbMol-v2, with a cheap continuum), with a closed-shell stand-in for the centre (51 atoms): 1,532 s on 32 vCPUs (AMD EPYC)."]}